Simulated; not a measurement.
{"formula": "Rb2Hg3Cl8", "space_group": "C2/m", "property": "relaxed structure and formation energy", "method": {"name": "r²SCAN+rVV10", "program": "dft"}, "notes": ["The values with spin–orbit coupling rest on a further run, with no atom moved. All the others leave it out.", "The hull is built from a list of measured and predicted phases of these elements, in the same method. Most of those were relaxed by a learned potential and then loosely by DFT, which in a few left the potential's cell as it was.", "A label such as Hg1 counts that element's sites, in the structure's order.", "The formation energy is relative to bcc Rb, solid Hg and Cl₂ molecules.", "Our list of phases has no other structure of this formula, so none was compared.", "The gap of a halide in r²SCAN+rVV10 is typically 25 to 35% too narrow, by our tests."], "caution": "Some of these results are doubtful; see the notes after them.", "structure": {"cell": {"a": 14.869, "b": 10.241, "c": 5.539, "beta": 106.45}, "sites": [["Rb", "4i", 0.2665, 0, 0.9914], ["Hg", "2a", 0, 0, 0], ["Hg", "4h", 0, 0.304, 0.5], ["Cl", "4i", 0.1157, 0, 0.387], ["Cl", "4i", 0.3934, 0, 0.596], ["Cl", "8j", 0.1069, 0.2357, 0.8928]], "relaxed_in": "r²SCAN+rVV10", "before_relaxation": {"source": "a calculated one from the Open Quantum Materials Database", "space_group": "C2/m", "cell": {"a": 15.043, "b": 10.32, "c": 6.135, "beta": 107.63}, "sites": [["Rb", "4i", 0.2736, 0, 0.9565], ["Hg", "2a", 0, 0, 0], ["Hg", "4h", 0, 0.3088, 0.5], ["Cl", "4i", 0.1309, 0, 0.3283], ["Cl", "4i", 0.3906, 0, 0.5785], ["Cl", "8j", 0.1055, 0.2304, 0.8594]]}}, "values": {"formation_energy_eV_per_atom": -1.288, "energy_above_hull_meV_per_atom": 43, "cohesive_energy_eV_per_atom": 2.39, "band_gap_eV": 3.25, "gap_is_direct": false, "least_direct_gap_eV": 3.41, "density_g_per_cm3": 4.34, "volume_Å3_per_atom": 31.11, "magnetic_order": "none", "formation_energy_with_spin_orbit_eV_per_atom": -1.284, "band_gap_with_spin_orbit_eV": 3.24, "least_direct_gap_with_spin_orbit_eV": 3.37, "dimensions_of_bonding": 3, "is_polar": false, "nearest_neighbours_Å": {"Hg–Cl": 2.34, "Rb–Cl": 3.26}, "neighbours": {"Rb": "8 Cl at 3.26 to 3.55 Å [RbCl₈ cube]", "Hg1": "6 Cl (2 at 2.34 and 4 at 3.04 Å, the nearest two 180° apart)", "Hg2": "4 Cl (2 at 2.41 and 2 at 2.70 Å, the nearest two 146° apart) [HgCl₄, with angles of 84, 97, 108 and 146°]", "Cl1": "1 Hg at 2.34 Å and 2 Rb at 3.46 and 3.55 Å", "Cl2": "2 Hg at 2.70 Å (96° apart) and 2 Rb at 3.27 and 3.35 Å", "Cl3": "2 Hg at 2.41 and 3.04 Å and 2 Rb at 3.26 and 3.32 Å"}, "shortest_distances_of_other_pairs_Å": {"Rb–Hg": 3.98}, "lowest_mixture_of_other_formulas": [{"formula": "RbHgCl3", "space_group": "Pnma", "share_of_atoms": 0.673, "formation_energy_eV_per_atom": -1.474, "structure_is_by_analogy": true}, {"formula": "RbHg5Cl11", "space_group": "C2/m", "share_of_atoms": 0.327, "formation_energy_eV_per_atom": -1.037, "structure_is_from": "the Materials Project"}], "energy_above_that_mixture_meV_per_atom": 43}, "notes_on_the_results": {"notes": ["DFT reaches this structure both by itself and after a learned potential has taken the relaxation's first steps. No distortion of lower symmetry was looked for, except any that an order of spins or orbitals brings, so the crystal may be unstable against one.", "The crystal's relaxation moved far from the starting structure.", "Through its 6 Cl, Hg1 shares corners with 4 Hg (Hg–Cl–Hg 99°). Through its 4 Cl, Hg2 shares an edge with 1 Hg, and corners with 2 Hg (Hg–Cl–Hg 99°). That count leaves out Rb.", "No moments survive from a start with parallel spins.", "The band gap is indirect, from the zone-boundary point k = (0, 0, 0.5) to Γ. The least direct gap lies at a point near k = (0, 0.13, 0). Here k is in the reciprocal axes of the conventional cell."], "on_the_method": {"known_error": "On compounds with a large volume per atom in our tests, it missed measured formation enthalpies by 0.06 eV per atom and volumes by 1.7% on average. Its competing phases and elements may have used any of our builds. Put on one zero, their energies agreed within 0.13 meV per atom in nine of ten, but about one magnetic run in fifty ended in another state."}}, "run_times": {"relaxation_and_ground_state": ["The learned potential PET-MAD, first guess at the structure, which DFT may not use (13 atoms): 15 s on 4 vCPUs (AMD EPYC).", "r²SCAN+rVV10 single point, 3 runs (13 atoms): from 17 s (18 k-points) to 36 s (30 k-points, spin-polarised) on 4 vCPUs (Intel Xeon), summing to 84 s.", "r²SCAN+rVV10 single point (13 atoms, 96 k-points): 10 s on 16 vCPUs (Intel Xeon).", "r²SCAN+rVV10 relaxation, 3 runs (13 atoms): from 8 s (30 k-points, 7 steps) to 13 s (18 k-points, 7 steps) on 16 vCPUs, summing to 29 s.", "r²SCAN+rVV10 single point with band energies, 2 runs (13 atoms, 30 k-points): 9 s (bands at 35 k-points) and 24 s (bands at 76 k-points) on 16 vCPUs (Intel Xeon).", "r²SCAN+rVV10 single point with band energies (13 atoms, 30 k-points, bands at 9 k-points): 25 s on 4 vCPUs (Intel Xeon).", "r²SCAN+rVV10+SOC single point with band energies (13 atoms, 18 k-points, bands at 13 k-points): 8 s on 16 vCPUs (AMD EPYC).", "Together these used 30 vCPU-minutes."]}}